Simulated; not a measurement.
{"step": "CHCC* → CCC* + H*", "face": "CoAl(110)", "about": "Part of a network of reactions for the thermal atomic layer deposition of CoAl on itself. The slab was cut from the crystal at rev-vdW-DF2's lattice (a = 2.839 Å), and is 6.2 Å thick, with its lowest 50% of atoms held and Al and Co outermost. It's the face that NiAl and RhAl have lowest in rev-vdW-DF2, and its surface energy is 5% above that of CoAl's own lowest, (210), at the middle of the film's range of chemical potentials. In rev-vdW-DF2's tests of this slab with Cl, CO and an adatom, a finer k-mesh than the energies' moved an energy of adsorption by up to 0.02 eV (0.8%), a wider cell (where the site was the same) by 0.006 eV (0.3%), and more held layers by 0.04 eV (1.9%), where the percentages are of those energies' mean size. The clean slab has no moment in rev-vdW-DF2, but r²SCAN+rVV10 has a magnetic state that is 41 meV an atom lower, which isn't used.", "method": "Plane-wave PAW DFT in our DFT code. rev-vdW-DF2 made the structures and vibrations, from starts that learned potentials proposed, and r²SCAN+rVV10, optB88-vdW and RPBE are single points on those structures. optB88-vdW is close kin to rev-vdW-DF2, so their agreement shows little, and RPBE has no dispersion, so it binds large fragments too weakly. A star marks what is adsorbed. Each fragment is alone in its cell on a clean face, where a film that grows is crowded and rough. Energies are electronic, with no zero-point energy unless they say so. The slab is Al32Co32, with its lowest 32 atoms held, in a cell of 0.91 nm² by 22.5 Å, with a dipole correction. Its k-mesh is 2×2 shifted for structures and 3×3 shifted for energies, which are extrapolated from a Gaussian smearing of 0.2 eV. Each energy had a search for lower electronic states. rev-vdW-DF2's also tested for a magnet, and the other methods have spin only where it found one. Wavenumbers are with the slab held still, so by the reduced mass the stretch of a bond to one of its atoms is too low, by up to about half where that atom is much the lighter. Reactants and products are each at their lowest found, and apart, from runs that aren't among those timed here. Atoms count as bonded within 1.22 times the sum of their covalent radii plus 0.1 Å, and hollows of different stacking aren't told apart.", "search": "The learned potential PET-MAD began 18 scans and 40 guesses with the bonds half made, and refined the lowest, which it also tried at 24 other places. Another learned potential climbed from 32 copies of the lowest tops. DFT tried 2 of the lowest paths, and a lower one may exist. Moves between sites and conformers are taken to be faster than the step. One calculator jumped between all these structures, which is the likely cause of any warning on its trajectory's energy.", "known_errors": ["Against 15 barriers of small molecules on Ru, Rh, Ir and NiAl, derived from measurements (three are those of functionals that match molecular beams, one of them RPBE), the mean absolute error was 0.41 eV (46% of the mean size) in rev-vdW-DF2, 0.50 (55%) in r²SCAN+rVV10, 0.35 (39%) in optB88-vdW and 0.16 (18%) in RPBE. On average rev-vdW-DF2 put the 7 from the gas 0.56 eV (77%) too low, the 5 splittings on the surface 0.29 eV (31%) too low and the 3 recombinations 0.28 eV (22%) too high. In rev-vdW-DF2, 29 differences between them of over 0.2 eV (0.87 on average) were 58% off, and 86% had the right sign. So rev-vdW-DF2 missed our pass mark (0.2 eV and 25%, with differences under 50% off and 85% right in sign). RPBE met it. Trends between faces are barely tested. No measured case had a halogen, a precursor or a large ligand, or was on Mo or a silicide.", "A random 162 steps were searched again on PET-MAD alone, about three times as hard and from another seed. In rev-vdW-DF2 its top was over 0.1 eV lower (about 14% of a typical barrier) in 24, and that much higher in 11. Only 10 of the lower ones were converged saddles that lead to the products, and those were at most 0.5 eV lower.", "As a test of the program alone, VASP made r²SCAN+rVV10 single points on the same structures for 1099 steps of smaller fragments without spin. Its barriers differed from our DFT code's by a mean 0.004 eV (0.6% of their mean size), and by at most 0.03."], "outcome": "The top is a saddle that was converged on DFT's forces, with a negative curvature along its mode. DFT relaxations from its two sides gave the structures before and after it. Those could stop at 0.05 eV/Å, so either may be a shelf and no true minimum.", "top_above_the_reactants_eV": {"rev-vdW-DF2": 0.68, "r²SCAN+rVV10": 0.71, "optB88-vdW": 0.75, "RPBE": 0.69, "range": "0.07 eV, 10% of their mean size (0.07 eV without RPBE)"}, "reaction_energy_eV": {"rev-vdW-DF2": -0.13, "r²SCAN+rVV10": -0.19, "optB88-vdW": -0.05, "RPBE": -0.15, "range": "0.14 eV, 108% of their mean size (0.14 eV without RPBE)", "signs": "agree"}, "rates": {"about": "By transition-state theory, at kT/h over the highest in free energy of the top and the two sides, with no tunnelling, diffusion or count of equivalent paths. Where two fragments meet, a constant is per site, and is to be multiplied by both coverages. The adsorbate's atoms vibrate harmonically on a rigid slab, with imaginary modes and those under 50 cm⁻¹ raised to that, which understates the entropy of what is loosely bound.", "°C": [200, 300, 400], "forward": {"rev-vdW-DF2_zero_point_change_to_the_top_eV": -0.14, "rev-vdW-DF2_prefactor_over_the_top_at_300_°C_per_s": "8.8e+12", "log10_rate_constant_per_s": {"rev-vdW-DF2": [7.2, 8.2, 9.0], "r²SCAN+rVV10": [6.8, 7.9, 8.7], "optB88-vdW": [6.4, 7.6, 8.5], "RPBE": [7.1, 8.1, 8.9], "range": [0.8, 0.6, 0.5], "range_without_RPBE": [0.8, 0.6, 0.5]}}, "backward": {"rev-vdW-DF2_zero_point_change_to_the_top_eV": -0.01, "rev-vdW-DF2_prefactor_over_the_top_at_300_°C_per_s": "6.5e+12", "log10_rate_constant_per_s": {"rev-vdW-DF2": [4.2, 5.8, 6.8], "r²SCAN+rVV10": [3.3, 5.0, 6.2], "optB88-vdW": [4.3, 5.9, 6.9], "RPBE": [4.0, 5.5, 6.6], "range": [1.0, 0.9, 0.7], "range_without_RPBE": [1.0, 0.9, 0.7]}}}, "in_rev-vdW-DF2": {"apart": {"CHCC*": "C to 1 Al and 2 Co (×2); C to 1 Al and 1 Co", "CCC*": "C to 1 Al and 2 Co (×2); C to 1 Co", "H*": "H to 2 Co"}, "along_the_path": {"before": {"eV_against_the_top_on_the_structures_mesh": -0.69, "parting_C3–H4_Å": 1.1, "bonded": "C to 1 Al and 2 Co (×2); C to 1 Al and 1 Co"}, "top": {"eV_against_the_top_on_the_structures_mesh": 0.0, "parting_C3–H4_Å": 1.68, "bonded": "C to 1 Al and 2 Co (×2); C to 1 Co; H to 1 Co"}, "after": {"eV_against_the_top_on_the_structures_mesh": -0.64, "parting_C3–H4_Å": 3.01, "bonded": "C to 1 Al and 2 Co (×2); C to 1 Co; H to 1 Al and 2 Co"}}, "at_the_top": {"bonds_to_the_slab_Å": {"C1–Co(s)": [1.87, 2.04], "C1–Al(s)": [2.18], "C2–Co(s)": [1.99], "C3–Co(s)": [1.89, 2.03], "C3–Al(s)": [2.02], "H4–Co(s)": [1.53]}, "own_bonds_Å": {"C1–C2": 1.34, "C2–C3": 1.36}, "bader_charge_e": -1.85, "bader_charges_e": {"C1": -0.73, "C2": -0.3, "C3": -0.74, "H4": -0.07}, "work_function_eV": {"clean": 5.0, "with_it": 4.99}, "d_band_centre_of_the_bonded_atoms_when_clean_eV": -0.72, "moment_of_the_cell_μB": 0.58, "largest_move_of_a_slab_atom_Å": 0.3, "wavenumbers_cm-1": "811i 222 313 328 379 427 465 504 544 1165 1486 1794", "structure_Å": "C1 0.00 0.00 1.19; C2 -0.83 -0.97 1.60; C3 -1.69 -1.92 1.13; H4 -1.58 -3.55 1.50; Al(s) -1.43 1.15 0.01; Co(s) 1.03 0.95 -0.05; Co(s) -0.34 -1.38 -0.29; Al(s) -3.16 -1.11 0.01; Co(s) -2.04 -3.42 0.04"}}, "doubts": ["Some of these results are doubtful; see the notes after them."], "notes_on_the_results": {"doubts": ["CCC* has a moment, but r²SCAN+rVV10 would make the whole slab a magnet. So that method ran without spin, and its energy includes rev-vdW-DF2's change with spin, of -0.00 eV.", "CCC* had the program's warning on its electronic state: unconfirmed state.", "The top has a moment, but r²SCAN+rVV10 would make the whole slab a magnet. So that method ran without spin, and its energy includes rev-vdW-DF2's change with spin, of -0.00 eV.", "The top had the program's warning on its electronic state: unconfirmed state."]}, "run_times": ["a search for a fragment's poses with the learned potential PET-MAD (68 atoms): 375 s on 16 vCPUs (AMD EPYC).", "a search for a step's saddles with the learned potential PET-MAD (68 atoms): 420 s on 16 vCPUs (AMD EPYC).", "rev-vdW-DF2 search for a saddle and its ends in our DFT code, with the learned potential PET-MAD choosing the steps (68 atoms): 466 s on 16 vCPUs (AMD EPYC).", "rev-vdW-DF2 relaxation of a slab in our DFT code (64 atoms): 17 s on 16 vCPUs (AMD EPYC).", "rev-vdW-DF2 single point on a slab in our DFT code, with a search for lower electronic states, 4 runs (64 to 68 atoms): 11 to 535 s each on 16 vCPUs (AMD EPYC).", "r²SCAN+rVV10 single point on a slab in our DFT code, with a search for lower electronic states, 2 runs (64 to 68 atoms): 62 to 82 s each on 16 vCPUs (AMD EPYC).", "optB88-vdW single point on a slab in our DFT code, with a search for lower electronic states, 2 runs (64 to 68 atoms): 23 to 1,362 s each on 16 vCPUs (AMD EPYC).", "RPBE single point on a slab in our DFT code, with a search for lower electronic states, 2 runs (64 to 68 atoms): 15 to 770 s each on 16 vCPUs (AMD EPYC).", "searches for saddles and their ends with a learned potential, and not DFT (68 atoms): 12 s on one shared H100.", "rev-vdW-DF2 force constants of an adsorbate by finite differences in our DFT code (68 atoms): 280 s on 16 vCPUs (AMD EPYC)."]}